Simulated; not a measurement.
{"formula": "RaNiH4", "space_group": "Cmcm", "property": "relaxed structure and formation energy", "method": {"name": "r²SCAN", "program": "dft", "known_error": "On compounds other than oxides and halides in our tests, it missed measured formation enthalpies by 0.06 eV per atom and volumes by 1.6% on average."}, "notes": ["DFT took every step of the relaxation. No distortion of lower symmetry was looked for, except any that an order of spins or orbitals brings, so the crystal may be unstable against one.", "The values with spin–orbit coupling rest on a further run, with no atom moved. All the others leave it out.", "The hull is built from a list of measured and predicted phases of these elements, in the same method. Most of those were relaxed by a learned potential and then loosely by DFT, which in a few left the potential's cell as it was.", "In our tests the cohesive energies of 22 transition metals missed by 0.4 eV per atom on average, and a compound carries its elements' errors in proportion.", "The states at the Fermi level are averaged over about 0.1 eV.", "The formation energy leaves out zero-point energy, which matters with so much hydrogen.", "A label such as H1 counts that element's sites, in the structure's order.", "The formation energy is relative to bcc Ra, ferromagnetic fcc Ni and H₂ molecules.", "Our list of phases has no other structure of this formula, so none was compared.", "Nearly all the compounds of Ra from which the hull is built are copies of like elements' compounds, so a missing competing phase is likelier than usual.", "Radium has no stable isotope, so this crystal is radioactive."], "structure": {"cell": {"a": 5.44, "b": 11.084, "c": 4.9}, "sites": [["Ra", "4c", 0, 0.1403, 0.25], ["Ni", "4c", 0, 0.4487, 0.25], ["H", "8f", 0, 0.4241, 0.5711], ["H", "8g", 0.25, 0.871, 0.25]], "relaxed_in": "r²SCAN", "before_relaxation": {"source": "a guess, made by putting other elements into another crystal's structure, with its cell estimated from like compounds, by learned potentials and a fit to DFT's volumes", "space_group": "Cmcm", "cell": {"a": 5.485, "b": 11.124, "c": 4.956}, "sites": [["Ra", "4c", 0, 0.1404, 0.25], ["Ni", "4c", 0, 0.4476, 0.25], ["H", "8f", 0, 0.4226, 0.572], ["H", "8g", 0.2376, 0.8746, 0.25]]}}, "values": {"formation_energy_eV_per_atom": -0.336, "energy_above_hull_meV_per_atom": 26, "cohesive_energy_eV_per_atom": 2.91, "band_gap_eV": 0.0, "states_at_fermi_level_per_eV_per_atom": 0.03, "unenhanced_sommerfeld_coefficient_mJ_per_K2_per_mol_of_atoms": 0.08, "density_g_per_cm3": 6.49, "volume_Å3_per_atom": 12.31, "magnetic_order": "none", "formation_energy_with_spin_orbit_eV_per_atom": -0.336, "band_gap_with_spin_orbit_eV": 0.0, "states_at_fermi_level_with_spin_orbit_per_eV_per_atom": 0.03, "dimensions_of_bonding": 3, "is_polar": false, "nearest_neighbours_Å": {"Ni–H": 1.6, "Ra–H": 2.81}, "neighbours": {"Ra": "12 H at 2.81 to 3.28 Å", "Ni": "6 H (2 at 1.60, 2 at 1.61 and 2 at 1.66 Å)", "H1": "2 Ni at 1.60 and 1.66 Å (112° apart) and 2 Ra at 2.95 Å", "H2": "1 Ni at 1.61 Å and 4 Ra (2 at 2.81, 1 at 2.90 and 1 at 3.28 Å)"}, "shortest_distances_of_other_pairs_Å": {"Ni–Ni": 2.7, "Ra–Ni": 3.42, "Ra–Ra": 3.96}, "lowest_mixture_of_other_formulas": [{"formula": "Ra2NiH6", "space_group": "Cmce", "share_of_atoms": 0.5, "formation_energy_eV_per_atom": -0.444, "structure_is_by_analogy": true}, {"formula": "RaNiH6", "space_group": "R-3m", "share_of_atoms": 0.444, "formation_energy_eV_per_atom": -0.316, "structure_is_by_analogy": true}, {"formula": "Ni", "share_of_atoms": 0.056}], "energy_above_that_mixture_meV_per_atom": 26}, "notes_on_the_results": {"notes": ["Through its 12 H, Ra shares faces with 2 Ra and 2 Ni, edges with 8 Ra and 5 Ni, and corners with 4 Ra. Through its 6 H, Ni shares faces with 2 Ra, and edges with 5 Ra and 2 Ni.", "The relaxed crystal is itself among the listed phases, one built by analogy with a form of BaNiH₄.", "No lower state came from starting with parallel or opposed spins.", "It has no gap, as the valence and conduction bands overlap, by at least 0.23 eV.", "With spin–orbit coupling it has no gap, as the valence and conduction bands overlap by at least 0.23 eV. Without it there is none, as they overlap by at least 0.23 eV. The two overlaps come from different k-points, so a change in them needn't all be the coupling's."]}, "run_times": {"relaxation_and_ground_state": ["r²SCAN single point, 7 runs (12 atoms): from 17 s (240 k-points, light settings) to 2.1 min (240 k-points, spin-polarised, light settings) on 4 vCPUs (Intel Xeon), summing to 6.0 min.", "r²SCAN single point, 4 runs (24 atoms, spin-polarised, light settings): from 47 s (120 k-points) to 59 s (128 k-points) on 16 vCPUs (Intel Xeon), summing to 3.5 min.", "r²SCAN relaxation (12 atoms, 256 k-points, 9 steps): 50 s on 16 vCPUs (Intel Xeon).", "r²SCAN single point with band energies, 2 runs (12 atoms, 288 k-points): 13 s (bands at 246 k-points) and 38 s (bands at 829 k-points) on 16 vCPUs (Intel Xeon).", "r²SCAN single point with band energies (12 atoms, 288 k-points, bands at 11 k-points): 24 s on 4 vCPUs (Intel Xeon).", "r²SCAN single point with density of states (12 atoms, 162 k-points, 1,296-point k-mesh for the density of states): 13 s on 16 vCPUs (Intel Xeon).", "r²SCAN+SOC single point with density of states (12 atoms, 162 k-points, 1,296-point k-mesh for the density of states): 79 s on 16 vCPUs (Intel Xeon).", "r²SCAN+SOC single point with band energies (12 atoms, 162 k-points, bands at 13 k-points): 17 s on 16 vCPUs (AMD EPYC).", "Together these used 2.3 vCPU-hours."]}}